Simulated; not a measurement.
{"step": "Al(EtCp)(CH3)* → Al(EtCp)* + CH3*", "abbreviations": {"EtCp": "ethylcyclopentadienyl, C7H9"}, "face": "NiAl(100)", "about": "Part of a network of reactions for the thermal atomic layer deposition of NiAl on itself. The slab was cut from the crystal at rev-vdW-DF2's lattice (a = 2.881 Å), and is 8.6 Å thick, with its lowest 57% of atoms held and Al outermost. In rev-vdW-DF2 its surface energy is 26% above that of the lowest face that was tried, (110), at chemical potentials midway between those of the film's equilibria with its two neighbouring solids. In rev-vdW-DF2's tests of this slab with Cl, CO and an adatom, a finer k-mesh than the energies' moved an energy of adsorption by up to 0.02 eV (1.4%), a wider cell (where the site was the same) by 0.007 eV (0.4%), and more held layers by 0.03 eV (1.9%), where the percentages are of those energies' mean size.", "method": "Plane-wave PAW DFT in our DFT code. rev-vdW-DF2 made the structures and vibrations, from starts that learned potentials proposed, and r²SCAN+rVV10, optB88-vdW and RPBE are single points on those structures. optB88-vdW is close kin to rev-vdW-DF2, so their agreement shows little, and RPBE has no dispersion, so it binds large fragments too weakly. A star marks what is adsorbed. Each fragment is alone in its cell on a clean face, where a film that grows is crowded and rough. Energies are electronic, with no zero-point energy unless they say so. The slab is Al48Ni36, with its lowest 48 atoms held, in a cell of 1.00 nm² by 27.5 Å, with a dipole correction. Its k-mesh is 2×2 shifted for structures and 3×3 shifted for energies, which are extrapolated from a Gaussian smearing of 0.2 eV. Each energy had a search for lower electronic states. rev-vdW-DF2's also tested for a magnet, and the other methods have spin only where it found one. Wavenumbers are with the slab held still, so by the reduced mass the stretch of a bond to one of its atoms is too low, by up to about half where that atom is much the lighter. Reactants and products are each at their lowest found, and apart, from runs that aren't among those timed here. Atoms count as bonded within 1.22 times the sum of their covalent radii plus 0.1 Å, and hollows of different stacking aren't told apart.", "search": "The learned potential PET-MAD began 18 scans and 40 guesses with the bonds half made, and refined the lowest, which it also tried at 24 other places. Another learned potential climbed from 32 copies of the lowest tops. DFT tried 2 of the lowest paths, and a lower one may exist. Moves between sites and conformers are taken to be faster than the step. One calculator jumped between all these structures, which is the likely cause of any warning on its trajectory's energy.", "known_errors": ["Against 15 barriers of small molecules on Ru, Rh, Ir and NiAl, derived from measurements (three are those of functionals that match molecular beams, one of them RPBE), the mean absolute error was 0.41 eV (46% of the mean size) in rev-vdW-DF2, 0.50 (55%) in r²SCAN+rVV10, 0.35 (39%) in optB88-vdW and 0.16 (18%) in RPBE. On average rev-vdW-DF2 put the 7 from the gas 0.56 eV (77%) too low, the 5 splittings on the surface 0.29 eV (31%) too low and the 3 recombinations 0.28 eV (22%) too high. In rev-vdW-DF2, 29 differences between them of over 0.2 eV (0.87 on average) were 58% off, and 86% had the right sign. So rev-vdW-DF2 missed our pass mark (0.2 eV and 25%, with differences under 50% off and 85% right in sign). RPBE met it. Trends between faces are barely tested. No measured case had a halogen, a precursor or a large ligand, or was on Mo or a silicide.", "In all 26 whole reactions that were checked against tabulated enthalpies (of metal halides, carbonyls and RuO₄), all four methods put the way from the gaseous precursor to the film too far uphill, by a mean 1.6 to 1.9 eV a molecule (47% to 57% of the mean size). Their spread doesn't show this error, and how it's shared among the steps is unknown.", "A random 162 steps were searched again on PET-MAD alone, about three times as hard and from another seed. In rev-vdW-DF2 its top was over 0.1 eV lower (about 14% of a typical barrier) in 24, and that much higher in 11. Only 10 of the lower ones were converged saddles that lead to the products, and those were at most 0.5 eV lower.", "As a test of the program alone, VASP made r²SCAN+rVV10 single points on the same structures for 1099 steps of smaller fragments without spin. Its barriers differed from our DFT code's by a mean 0.004 eV (0.6% of their mean size), and by at most 0.03."], "outcome": "The top is a saddle that was converged on DFT's forces, with a negative curvature along its mode. DFT relaxations from its two sides gave the structures before and after it. Those could stop at 0.05 eV/Å, so either may be a shelf and no true minimum.", "top_above_the_reactants_eV": {"rev-vdW-DF2": 0.67, "r²SCAN+rVV10": 0.5, "optB88-vdW": 0.77, "RPBE": 0.88, "range": "0.38 eV, 54% of their mean size (0.27 eV without RPBE)"}, "reaction_energy_eV": {"rev-vdW-DF2": -0.36, "r²SCAN+rVV10": -0.43, "optB88-vdW": -0.33, "RPBE": -0.24, "range": "0.19 eV, 56% of their mean size (0.10 eV without RPBE)", "signs": "agree"}, "rates": {"about": "By transition-state theory, at kT/h over the highest in free energy of the top and the two sides, with no tunnelling, diffusion or count of equivalent paths. Where two fragments meet, a constant is per site, and is to be multiplied by both coverages. The adsorbate's atoms vibrate harmonically on a rigid slab, with imaginary modes and those under 50 cm⁻¹ raised to that, which understates the entropy of what is loosely bound.", "°C": [200, 300, 400], "forward": {"rev-vdW-DF2_zero_point_change_to_the_top_eV": -0.04, "rev-vdW-DF2_prefactor_over_the_top_at_300_°C_per_s": "2.5e+12", "log10_rate_constant_per_s": {"rev-vdW-DF2": [5.6, 6.9, 7.7], "r²SCAN+rVV10": [7.4, 8.3, 8.9], "optB88-vdW": [4.6, 6.0, 7.0], "RPBE": [3.4, 5.0, 6.1], "range": [4.0, 3.3, 2.8], "range_without_RPBE": [2.8, 2.3, 1.9]}}, "backward": {"rev-vdW-DF2_zero_point_change_to_the_top_eV": -0.04, "rev-vdW-DF2_prefactor_over_the_top_at_300_°C_per_s": "3.0e+12", "log10_rate_constant_per_s": {"rev-vdW-DF2": [1.9, 3.7, 5.1], "r²SCAN+rVV10": [2.9, 4.6, 5.8], "optB88-vdW": [1.1, 3.1, 4.5], "RPBE": [0.8, 2.9, 4.3], "range": [2.1, 1.7, 1.5], "range_without_RPBE": [1.8, 1.5, 1.3]}}}, "in_rev-vdW-DF2": {"apart": {"Al(EtCp)(CH3)*": "Al to 2 Al; C to 1 Al (×4)", "Al(EtCp)*": "Al to 4 Al; C to 1 Al (×4)", "CH3*": "C to 1 Al"}, "along_the_path": {"before": {"eV_against_the_top_on_the_structures_mesh": -0.6, "parting_Al1–C2_Å": 2.15, "bonded": "Al to 4 Al; C to 1 Al (×5)"}, "top": {"eV_against_the_top_on_the_structures_mesh": 0.0, "parting_Al1–C2_Å": 3.48, "bonded": "Al to 4 Al and 1 Ni; C to 2 Al; C to 1 Al (×4)"}, "after": {"eV_against_the_top_on_the_structures_mesh": -0.76, "parting_Al1–C2_Å": 3.95, "bonded": "Al to 4 Al; C to 1 Al (×5)"}}, "at_the_top": {"bonds_to_the_slab_Å": {"Al1–Al(s)": [2.53, 2.69, 2.83, 2.9], "Al1–Ni(s)": [2.67], "C2–Al(s)": [2.19, 2.31], "C13–Al(s)": [2.16], "C14–Al(s)": [2.05], "C16–Al(s)": [2.04], "C18–Al(s)": [2.06]}, "own_bonds_Å": {"C6–C10": 1.53, "Al1–C13": 2.48, "C10–C13": 1.53, "C13–C14": 1.57, "C14–C16": 1.57, "C16–C18": 1.56, "Al1–C20": 1.97, "C13–C20": 1.53, "C18–C20": 1.53}, "bader_charge_e": -3.13, "bader_charges_e": {"Al1": 0.8, "C2": -0.86, "C6": 0.03, "C10": 0.05, "C13": -0.6, "C14": -0.61, "C16": -0.61, "C18": -0.59, "C20": -0.61}, "work_function_eV": {"clean": 4.22, "with_it": 3.92}, "d_band_centre_of_the_bonded_atoms_when_clean_eV": -1.98, "largest_move_of_a_slab_atom_Å": 0.39, "wavenumbers_cm-1": "155i 65 90 118 123 148 166 175 183 188 221 229 280 335 339 393 400 459 508 550 565 621 656 697 736 749 817 851 886 909 930 942 973 979 1014 1032 1079 1103 1133 1155 1167 1188 1203 1263 1294 1345 1353 1374 1404 1442 1447 2796 2834 2886 2893 2908 2926 2942 2948 2959 2998 3004 3012", "structure_Å": "Al1 0.00 0.00 1.66; C2 -3.47 0.17 1.84; H3 -2.78 0.85 2.36; H4 -4.50 0.52 2.12; H5 -3.46 -0.83 2.32; C6 3.41 0.39 4.33; H7 3.83 1.30 4.79; H8 2.59 0.04 4.96; H9 4.20 -0.38 4.34; C10 2.94 0.70 2.90; H11 2.17 1.50 2.95; H12 3.78 1.16 2.34; C13 2.39 -0.49 2.10; C14 3.42 -1.64 1.83; H15 4.17 -1.65 2.65; C16 2.60 -2.98 1.86; H17 2.92 -3.60 2.71; C18 1.12 -2.53 2.01; H19 0.50 -3.27 2.54; C20 1.17 -1.18 2.72; H21 1.17 -1.22 3.82; Ni(s) -0.11 -0.25 -0.99; Al(s) -2.25 -0.69 0.09; Al(s) -0.46 1.95 0.12; Al(s) 2.13 0.04 0.03; Al(s) 0.43 -2.39 0.08; Al(s) -4.34 0.84 -0.05; Al(s) 4.38 -1.57 0.01; Al(s) 2.82 -3.92 0.06"}}, "doubts": ["Some of these results are doubtful; see the notes after them."], "notes_on_the_results": {"doubts": ["Al(EtCp)(CH3)* has a ring that lies on the slab, and holds its Al by only one carbon, so it's well on the way to splitting.", "Al(EtCp)* has a ring that lies on the slab, and holds its Al by only one carbon, so it's well on the way to splitting."]}, "run_times": ["a search for a fragment's poses with the learned potential PET-MAD (105 atoms): 753 s on 16 vCPUs (AMD EPYC).", "a search for a step's saddles with the learned potential PET-MAD (105 atoms): 1,597 s on 16 vCPUs (AMD EPYC).", "rev-vdW-DF2 search for a saddle and its ends in our DFT code, with the learned potential PET-MAD choosing the steps, 2 runs (105 atoms): 390 to 502 s each on 16 vCPUs (AMD EPYC, Intel Xeon).", "rev-vdW-DF2 relaxation of a slab in our DFT code (84 atoms): 53 s on 16 vCPUs (Intel Xeon).", "rev-vdW-DF2 single point on a slab in our DFT code, with a search for lower electronic states, 3 runs (84 to 105 atoms): 37 to 914 s each on 16 vCPUs (AMD EPYC, Intel Xeon).", "r²SCAN+rVV10 single point on a slab in our DFT code, with a search for lower electronic states, 2 runs (84 to 105 atoms): 130 to 203 s each on 16 vCPUs (AMD EPYC).", "optB88-vdW single point on a slab in our DFT code, with a search for lower electronic states, 2 runs (84 to 105 atoms): 62 to 73 s each on 16 vCPUs (Intel Xeon).", "RPBE single point on a slab in our DFT code, with a search for lower electronic states, 2 runs (84 to 105 atoms): 28 to 44 s each on 16 vCPUs (AMD EPYC, Intel Xeon).", "searches for saddles and their ends with a learned potential, and not DFT (105 atoms): 31 s on one shared H100.", "rev-vdW-DF2 force constants of an adsorbate by finite differences in our DFT code, 4 runs (105 atoms): 327 to 1,056 s each on 16 vCPUs (AMD EPYC, Intel Xeon)."]}